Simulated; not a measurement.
{"formula": "C30H32N6O2", "space_group": "P-1", "property": "relaxed structure and formation energy", "method": {"name": "r²SCAN+rVV10", "program": "dft", "known_error": "On molecular and organic crystals with hydrogen in our tests, none with a Hubbard U, it put 14 formation energies 0.1 eV per atom below their measured enthalpies, and made volumes 5% too small, on average. Its competing phases and elements may have used any of our builds. Put on one zero, their energies agreed within 0.13 meV per atom in nine of ten, but about one magnetic run in fifty ended in another state."}, "notes": ["The hull is built from a list of measured and predicted phases of these elements, in the same method. Most of those were relaxed by a learned potential and then loosely by DFT, which in a few left the potential's cell as it was.", "The formation energy leaves out zero-point energy, which matters with so much hydrogen.", "The cohesive energy is relative to free atoms, and not to free molecules.", "An organic compound can lie far above the hull and still keep, since its bonds change only over high barriers.", "The groups are judged by their atoms' distances, and leave out bonds to metals.", "A label such as C1 counts that element's sites, in the structure's order.", "The formation energy is relative to graphite, H₂ molecules, O₂ molecules and N₂ molecules.", "Our list of phases has no other structure of this formula, so none was compared.", "In a crystal of molecules, the gap in r²SCAN+rVV10 was typically 35 to 45% narrower than by G₀W₀ in our tests."], "structure": {"cell": {"a": 5.918, "b": 7.623, "c": 14.193, "alpha": 101.85, "beta": 94.11, "gamma": 97.67}, "sites": [["C", "2i", 0.0235, 0.2005, 0.4471], ["C", "2i", 0.0677, 0.2505, 0.8088], ["C", "2i", 0.0814, 0.4023, 0.7683], ["C", "2i", 0.1078, 0.5698, 0.2876], ["C", "2i", 0.1329, 0.8752, 0.2057], ["C", "2i", 0.152, 0.0262, 0.1567], ["C", "2i", 0.186, 0.8194, 0.6254], ["C", "2i", 0.2969, 0.533, 0.0397], ["C", "2i", 0.3071, 0.696, 0.3063], ["C", "2i", 0.3193, 0.8488, 0.2662], ["C", "2i", 0.3305, 1.004, 0.6372], ["C", "2i", 0.33, 0.6686, 0.5966], ["C", "2i", 0.3442, 0.1248, 0.1324], ["C", "2i", 0.3824, 0.3724, 0.0414], ["C", "2i", 0.4157, 0.6618, 0.9982], ["H", "2i", 0.027, 0.8048, 0.4807], ["H", "2i", 0.1273, 0.0935, 0.4252], ["H", "2i", 0.1316, 0.3307, 0.4529], ["H", "2i", 0.1022, 0.4487, 0.3167], ["H", "2i", 0.1288, 0.8146, 0.6968], ["H", "2i", 0.1403, 0.5572, 0.0714], ["H", "2i", 0.2126, 0.2284, 0.8537], ["H", "2i", 0.2369, 0.5005, 0.7824], ["H", "2i", 0.2255, 0.1127, 0.65], ["H", "2i", 0.2319, 0.536, 0.5949], ["H", "2i", 0.3508, 0.7875, 0.9974], ["H", "2i", 0.3847, 0.6677, 0.5244], ["H", "2i", 0.4208, 0.0131, 0.573], ["H", "2i", 0.454, 0.674, 0.35], ["H", "2i", 0.483, 0.6875, 0.6477], ["H", "2i", 0.5251, 0.1204, 0.1448], ["O", "2i", 0.4942, 0.022, 0.719], ["N", "2i", 0.0363, 0.912, 0.8789], ["N", "2i", 0.0294, 0.2173, 0.0774], ["N", "2i", 0.2603, 0.2405, 0.0834]], "relaxed_in": "r²SCAN+rVV10", "before_relaxation": {"source": "a measured one from the Crystallography Open Database", "space_group": "P-1", "cell": {"a": 6.006, "b": 7.828, "c": 14.679, "alpha": 101.28, "beta": 94.11, "gamma": 97.45}, "sites": [["C", "2i", 0.0045, 0.2027, 0.4427], ["C", "2i", 0.0536, 0.2334, 0.8136], ["C", "2i", 0.0696, 0.3774, 0.7726], ["C", "2i", 0.1084, 0.5979, 0.2844], ["C", "2i", 0.1426, 0.8905, 0.2025], ["C", "2i", 0.1619, 0.0381, 0.1537], ["C", "2i", 0.1967, 0.8114, 0.6281], ["C", "2i", 0.3036, 0.5311, 0.0393], ["C", "2i", 0.3037, 0.7201, 0.3043], ["C", "2i", 0.3182, 0.8655, 0.2637], ["C", "2i", 0.3374, 0.991, 0.6418], ["C", "2i", 0.3383, 0.6671, 0.6013], ["C", "2i", 0.3469, 0.1329, 0.1295], ["C", "2i", 0.387, 0.3761, 0.0405], ["C", "2i", 0.4162, 0.6552, 0.998], ["H", "2i", 0.0471, 0.8096, 0.4982], ["H", "2i", 0.0924, 0.1112, 0.4217], ["H", "2i", 0.0958, 0.3154, 0.4493], ["H", "2i", 0.0985, 0.498, 0.3101], ["H", "2i", 0.1396, 0.7999, 0.6878], ["H", "2i", 0.1717, 0.5519, 0.0664], ["H", "2i", 0.175, 0.2181, 0.8527], ["H", "2i", 0.2016, 0.4581, 0.7836], ["H", "2i", 0.2425, 0.0827, 0.6531], ["H", "2i", 0.2471, 0.5546, 0.5953], ["H", "2i", 0.3597, 0.7597, 0.9961], ["H", "2i", 0.3965, 0.6755, 0.5428], ["H", "2i", 0.414, 0.0016, 0.5868], ["H", "2i", 0.4228, 0.7043, 0.3444], ["H", "2i", 0.4615, 0.6795, 0.6486], ["H", "2i", 0.4973, 0.1211, 0.1427], ["O", "2i", 0.4975, 0.0061, 0.7207], ["N", "2i", 0.0236, 0.9013, 0.8794], ["N", "2i", 0.0393, 0.225, 0.0776], ["N", "2i", 0.2672, 0.2465, 0.0826]]}}, "values": {"formation_energy_eV_per_atom": -0.057, "energy_above_hull_meV_per_atom": 207, "cohesive_energy_eV_per_atom": 4.92, "band_gap_eV": 3.09, "gap_is_direct": false, "least_direct_gap_eV": 3.14, "density_g_per_cm3": 1.37, "volume_Å3_per_atom": 8.83, "magnetic_order": "none", "covalent_groups_of_non_metals_per_formula_unit": {"C30H32N6O2": 1}, "dimensions_of_bonding": 0, "is_polar": false, "nearest_neighbours_Å": {"C–H": 1.08, "N–N": 1.3, "C–N": 1.35, "C–O": 1.35, "C–C": 1.38}, "neighbours": {"C1 and C12": "3 H at 1.09 to 1.10 Å and 1 C at 1.52 to 1.53 Å", "C2, C3, C4, C8, C9 and C15": "1 H at 1.08 Å and 2 C at 1.38 to 1.40 Å (C–C–C 119 to 121°)", "C5": "3 C (1 at 1.40, 1 at 1.41 and 1 at 1.46 Å)", "C6 and C14": "1 N at 1.37 to 1.41 Å and 2 C at 1.38 to 1.46 Å", "C7": "1 H at 1.10 Å and 3 C (2 at 1.52 and 1 at 1.53 Å)", "C10": "1 O at 1.35 Å and 2 C at 1.39 and 1.41 Å", "C11": "2 H at 1.09 and 1.10 Å (109° apart), 1 O at 1.43 Å and 1 C at 1.52 Å (O–C–C 106°)", "C13": "1 H at 1.08 Å, 1 N at 1.35 Å and 1 C at 1.38 Å (N–C–C 105°)", "H1, H2, H3, H4, H5, H6, H7, H8, H9, H10, H11, H12, H13, H14, H15 and H16": "1 C at 1.08 to 1.10 Å", "O": "2 C at 1.35 and 1.43 Å (120° apart)", "N1": "1 N at 1.30 Å and 1 C at 1.37 Å (N–N–C 109°)", "N2": "2 N at 1.30 and 1.35 Å (108° apart)", "N3": "1 N at 1.35 Å and 2 C at 1.35 and 1.41 Å"}, "lowest_mixture_of_other_formulas": [{"formula": "C", "share_of_atoms": 0.393}, {"formula": "NH3", "space_group": "P2_13", "share_of_atoms": 0.229, "formation_energy_eV_per_atom": -0.365, "structure_is_from": "the Materials Project"}, {"formula": "NH3·H2O", "space_group": "Pbca", "share_of_atoms": 0.2, "formation_energy_eV_per_atom": -0.675}, {"formula": "CH4", "space_group": "I-43m", "share_of_atoms": 0.179, "formation_energy_eV_per_atom": -0.258, "structure_is_from": "the Materials Project"}], "energy_above_that_mixture_meV_per_atom": 207}, "measured": ["Measured at an unlisted temperature: a = 6.006 Å, b = 7.828 Å, c = 14.679 Å, α = 101.28°, β = 94.11° and γ = 97.45° (Zhu et al., Crystal Growth & Design, 2009; COD 4509673). The relaxed volume is 7.5% smaller. In the measured cell, the relaxed fractional coordinates put every atom but H within 0.24 Å of its measured place, and every H within 0.42 Å. A measured place of H is often rough, above all where it was found with X-rays, which hardly see H and put it too near the atom that it is bonded to."], "notes_on_the_results": {"notes": ["DFT reaches this structure both by itself and after a learned potential has taken the relaxation's first steps. No distortion of lower symmetry was looked for, except any that an order of spins or orbitals brings, so the crystal may be unstable against one.", "Its volume ends 7% smaller than in the measured structure from which it began. The calculation leaves out thermal and zero-point expansion.", "The strongest bonds, judged by their lengths, form separate C₃₀H₃₂O₂N₆ groups, and the shortest contact between those is H–H at 2.24 Å. Between atoms other than H it is C–N at 3.10 Å.", "No moments survive from a start with parallel spins.", "The band gap is indirect, from the zone-boundary point k = (0.5, −0.5, 0) to the zone-boundary point k = (0, 0.5, −0.5). The least direct gap lies at the zone-boundary point k = (0.5, −0.5, 0). Here k is in the reciprocal axes of the conventional cell."]}, "run_times": {"relaxation_and_ground_state": ["The learned potential PET-MAD, first guess at the structure, which DFT may not use (70 atoms): 49 s on 4 vCPUs (AMD EPYC).", "r²SCAN+rVV10 single point, 2 runs (70 atoms, 18 k-points, spin-polarised): 17 to 18 s each on 16 vCPUs (AMD EPYC).", "r²SCAN+rVV10 relaxation, 3 runs (70 atoms): from 21 s (12 k-points, 11 steps) to 39 s (18 k-points, 14 steps) on 16 vCPUs, summing to 90 s.", "r²SCAN+rVV10 single point with band energies, 3 runs (70 atoms, 24 k-points): from 12 s (bands at 15 k-points) to 40 s (bands at 110 k-points) on 16 vCPUs (AMD EPYC), summing to 70 s.", "Together these used 55 vCPU-minutes."]}}